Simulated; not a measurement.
{"formula": "BaSr7Cu3Co5O24", "space_group": "Cm", "property": "Bader charges", "method": {"name": "r²SCAN+U (U = 2.3 eV on Co), with Bader's analysis of the density", "program": "our DFT code", "known_error": "In our tests on over 100 crystals, our DFT code's and VASP's mean charges of an element differed by 0.01 e in the median, and by about 0.3 e at most, in perchlorates, where our DFT code's match a calculation with all the electrons."}, "notes": ["Sites are numbered by element in the order of the structure's list, and are given only where an element's atoms differ by 0.05 e or more.", "A Bader charge is not an oxidation state: in a salt it's usually smaller, and in an alloy it also counts how the atoms share the space.", "Our own script averages the atoms' charges, and gives any maximum of the density on a bond between two like atoms of a non-metal or metalloid to those atoms.", "Electrons between the atoms, as in an electride, count as an atom's unless the density has a maximum there.", "The remaining notes are on the crystal's structure and ground state.", "r²SCAN binds monovalent Cu in oxides too weakly against divalent Cu and the metal, by about 0.1 eV for each Cu atom in our test against measurement. So it makes Cu₂O unstable against CuO and Cu, though the real one is stable.", "r²SCAN+U can choose the wrong magnetic order, or give one to a crystal that really has none."], "caution": "The crystal's structure or ground state is in some doubt; see the notes after the results.", "structure": {"cell": {"a": 10.92, "b": 10.944, "c": 7.651, "beta": 90.02}, "sites": [["Ba", "2a", 0.0002, 0, 0.002], ["Sr", "2a", 0.0009, 0, 0.4945], ["Sr", "2a", 0.4966, 0, 0.4935], ["Sr", "2a", 0.4974, 0, 1.0035], ["Sr", "4b", 0.2491, 0.2485, 1.004], ["Sr", "4b", 0.2489, 0.2486, 0.4948], ["Cu", "2a", 0.2494, 0, 0.249], ["Cu", "4b", 0.4987, 0.2496, 0.2494], ["Co", "2a", 0.2495, 0, 0.7475], ["Co", "2a", 0.7477, 0, 0.2494], ["Co", "2a", 0.7479, 0, 0.7469], ["Co", "4b", 0.4988, 0.2486, 0.7476], ["O", "2a", 0.2487, 0, 0.4971], ["O", "2a", 0.2567, 0, 0.9999], ["O", "2a", 0.7463, 0, 0.0157], ["O", "2a", 0.747, 0, 0.4829], ["O", "4b", 0.121, 0.3736, 0.2491], ["O", "4b", 0.1302, 0.123, 0.7462], ["O", "4b", 0.1261, 0.1286, 0.2536], ["O", "4b", 0.1285, 0.3795, 0.7485], ["O", "4b", 0.3667, 0.3774, 0.7442], ["O", "4b", 0.3723, 0.3698, 0.255], ["O", "4b", 0.3752, 0.1249, 0.2509], ["O", "4b", 0.3707, 0.1208, 0.746], ["O", "4b", 0.4982, 0.246, 0.9854], ["O", "4b", 0.4997, 0.2495, 0.5112]], "relaxed_in": "r²SCAN+U (U = 2.3 eV on Co)", "starting_structure": "a calculated one from the Materials Project"}, "values": {"mean_charges_e": {"Ba": 1.58, "Sr": 1.64, "Cu": 1.42, "Co": 1.74, "O": -1.08}, "charges_of_unlike_sites_e": {"O1": -1.06, "O2": -1.08, "O3": -1.08, "O4": -1.07, "O5": -1.09, "O6": -1.11, "O7": -1.08, "O8": -1.1, "O9": -1.11, "O10": -1.11, "O11": -1.06, "O12": -1.09, "O13": -1.07, "O14": -1.06}, "mean_basin_volumes_Å3": {"Ba": 19.5, "Sr": 15.0, "Cu": 7.1, "Co": 6.8, "O": 11.5}}, "ground_state": {"method": "r²SCAN+U", "program": "our DFT code", "energy_above_hull_meV_per_atom": 108, "magnetic_order": "ferromagnetic", "kind_of_order_is_decided_in_this_method": false}, "notes_on_the_results": {"notes": ["The remaining notes are on the crystal's structure and ground state.", "The magnetic order is undecided, since the lowest states are too close to rank with confidence.", "The crystal comes out as a metal with its U, which suits insulators: a U favours moments, and an order of charges or orbitals that would open a gap can be missed."]}, "run_times": {"this_property": ["Our DFT code, r²SCAN+U single point with Bader charges (40 atoms, 200 k-points, spin-polarised): 11 min on 16 vCPUs (AMD EPYC)."]}}